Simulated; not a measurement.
{"formula": "La2Ag5Zn12", "space_group": "R-3m", "property": "electric field gradients and quadrupole couplings", "method": {"name": "r²SCAN", "program": "dft", "known_error": "In our tests on 74 crystals, 83 quadrupole couplings of various elements lay typically 10% from the measured ones, and within 25% four times in five, though small ones can be far off."}, "caution": "Some of these results are doubtful; see the notes after them.", "structure": {"cell": {"a": 9.233, "c": 13.471}, "sites": [["La", "6c", 0, 0, 0.3417], ["Ag", "6c", 0, 0, 0.1022], ["Ag", "9d", 0.5, 0, 0.5], ["Zn", "18f", 0.2937, 0, 0], ["Zn", "18h", 0.1615, 0.8385, 0.4903]], "relaxed_in": "r²SCAN", "starting_structure": "a calculated one from the Alexandria database"}, "values": {"sites": null}, "ground_state": {"method": "r²SCAN", "program": "dft", "energy_above_hull_meV_per_atom": 25, "magnetic_order": "none"}, "notes_on_the_results": {"notes": ["The gradients are for atoms at rest. Vzz is the tensor's principal value of largest size, in 10²¹ V/m², and η its asymmetry. C_Q is the size of eQVzz/h, for ¹³⁹La, which has spin 7/2 and Q = +206 mb (Stone, IAEA, INDC(NDS)-0833, 2021). A site's number counts its element's sites in the structure's order. None is given as a value, since a gradient at La didn't settle.", "The gradient at La didn't settle, since its Vzz of about −0.14 changes by 0.05 on a coarser mesh of k-points.", "Vzz at other sites: Ag1 +6.72, Ag2 +3.03, Zn1 +3.41 (with η = 0.85, so of unsure sign), Zn2 +1.37.", "At another element's site that isn't called unsure, a coarser mesh of k-points may change the gradient by up to a quarter, or by 0.04 × 10²¹ V/m² where it is small."]}, "run_times": {"this_property": ["r²SCAN single point with electric field gradients, 2 runs (19 atoms): 14 s (9×9×9 k-mesh) and 17 s (7×7×7 k-mesh) on 16 vCPUs."]}}